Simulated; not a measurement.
{"formula": "NaMo2(PO4)3", "space_group": "C2", "property": "orbital make-up of the electronic states", "method": {"name": "r²SCAN+U (U = 2.7 eV on Mo), with Löwdin's projections of the states", "program": "our DFT code", "known_error": "In our tests on eleven compounds of Cr to Ni, VASP's U, which acts on other orbitals than our DFT code's, gave the d states 1 to 9 points more of the valence edge, in one made the lowest empty state another band's, and moved the d states' centre up by up to 0.4 eV and the anion's p down by up to 0.6 in the five where those were compared, while another choice of orbitals often changes a share by 10 to 60% of itself."}, "notes": ["Our DFT code projects the states on free atoms' orbitals, made orthogonal by Löwdin's method, and our own script averages over energy, so counts and shares are approximate.", "A shell's centre is the mean energy of the middle 80% of its filled states, over all its element's atoms, and its marks are the means around their 10% and 90% points. Its count includes its share of the bonds, so a formally empty shell has one too.", "What a shell has below the lowest energy that is counted, as in the 2s bands of N, O and F, is left out, so its count can be short.", "Energies are from the valence-band top, and states are counted down to −12 eV. A shell may have gaps between its marks, so its centre is a mean and needn't be a level. Weight in a distant band can pull a mark far out, and the centre too.", "The U lowers the filled states of the shell that it acts on and raises the empty ones, so these figures depend on its size.", "The shares of the highest filled and the lowest empty state are means over any states that are degenerate with them. Those within 0.3 eV can differ, since a flatter band nearby can outweigh that state.", "The rest of the states lies in shells that aren't named, such as most elements' outer s, or in no orbital, as between the atoms. Most metals' empty p shells aren't projected on, so their neighbours' counts and shares take in part of that weight.", "The remaining notes are on the crystal's structure and ground state.", "The gap in r²SCAN+U may be too narrow, but a U on Mo or W can also open a gap in a crystal that is really a metal.", "r²SCAN+U can choose the wrong magnetic order, or give one to a crystal that really has none.", "With a U, an order of the d orbitals can distort a crystal far more than it really does."], "caution": "The crystal's structure or ground state is in some doubt; see the notes after the results.", "structure": {"cell": {"a": 15.146, "b": 8.654, "c": 8.919, "beta": 124.48}, "sites": [["Na", "4c", 0.2475, 0, 0.2507], ["Mo", "4c", 0.1058, 0.4968, 0.318], ["Mo", "4c", 0.1056, 0.9974, 0.8186], ["P", "2a", 0, 0.2067, 0], ["P", "2b", 0, 0.2889, 0.5], ["P", "4c", 0.1437, 0.8529, 0.4968], ["P", "4c", 0.1454, 0.64, 0.9983], ["O", "4c", 0.0416, 0.9127, 0.3217], ["O", "4c", 0.0475, 0.5766, 0.8246], ["O", "4c", 0.0614, 0.1894, 0.6719], ["O", "4c", 0.0631, 0.305, 0.174], ["O", "4c", 0.0834, 0.1078, 0.0003], ["O", "4c", 0.0828, 0.3891, 0.4982], ["O", "4c", 0.1459, 0.8828, 0.6662], ["O", "4c", 0.1481, 0.5986, 0.1674], ["O", "4c", 0.1523, 0.6756, 0.4867], ["O", "4c", 0.1523, 0.8171, 0.9948], ["O", "4c", 0.2372, 0.9266, 0.5029], ["O", "4c", 0.2436, 0.5718, 0.011]], "relaxed_in": "r²SCAN+U (U = 2.7 eV on Mo)", "starting_structure": "a measured one from the Crystallography Open Database"}, "values": {"filled_shells": {"Mo 4d": {"electrons_per_atom": 3.7, "centre_eV": -3.9, "lower_mark_eV": -8.1, "upper_mark_eV": -0.1}, "P 3p": {"electrons_per_atom": 1.0, "centre_eV": -6.33, "lower_mark_eV": -7.7, "upper_mark_eV": -3.3}, "O 2p": {"electrons_per_atom": 5.0, "centre_eV": -4.09, "lower_mark_eV": -7.8, "upper_mark_eV": -1.7}}, "shares_within_0.3_eV_of_the_valence_band_top_percent": {"Mo 4d": 49, "O 2p": 46, "P 3p": 2, "the rest": 4}, "shares_within_0.3_eV_of_the_conduction_band_bottom_percent": {"Mo 4d": 70, "O 2p": 23, "P 3p": 3, "the rest": 4}, "shares_of_the_highest_filled_state_percent": {"O 2p": 49, "Mo 4d": 46, "P 3p": 2, "the rest": 3}, "shares_of_the_lowest_empty_state_percent": {"Mo 4d": 73, "O 2p": 19, "P 3p": 3, "the rest": 5}}, "ground_state": {"method": "r²SCAN+U", "program": "our DFT code", "energy_above_hull_meV_per_atom": 0, "magnetic_order": "antiferromagnetic"}, "notes_on_the_results": {"notes": ["The remaining notes are on the crystal's structure and ground state.", "The crystal's relaxation began in space group R-3c with 36 atoms in the primitive cell, and didn't keep that symmetry.", "The electrons with a U may settle in several states, and this is the lowest that a search found in this cell."]}, "run_times": {"this_property": ["Our DFT code, r²SCAN+U single point with density of states (72 atoms, 3×3×3 k-mesh, 245-point k-mesh for the density of states, spin-polarised): 19 min on 16 vCPUs (AMD EPYC)."]}}